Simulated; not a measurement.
{"material": "amorphous SiO₂/largely crystalline HfO₂ with an oxide layer of Mg", "family": "dipole layers between amorphous silica and largely crystalline hafnia", "design": {"dopant": "Mg", "codopant": null, "share": 50}, "added_cations_1e14_per_cm2": {"Mg": 7.26}, "method": "Learned potentials made this structure. NEP89 quenched the two films, and PET-MAD relaxed them, and then, with every mass set to 25 u, melted the middle of the stack at 5000 K, held it at 3200 K for 4.5 ps, cooled it to 1400 K in 9 ps and then to 100 K, and relaxed it. r²SCAN at 500 eV (PAW, Γ point, dipole correction) then relaxed it for up to 12 steps, towards 0.12 eV/Å. Atoms tagged 0 stayed where the potentials put them, and those tagged 2 moved as one body. A threshold shift is the vacuum step of a blank, which is the same stack with a layer of HfO₂, less this stack's.", "check_against_measurements": "This method missed its check: for six elements, differences between mean shifts were 0.32 V off, where 0.25 was allowed and predicting no change gives 0.44. That supports a large change's direction, and not its size. The other quantities are unchecked.", "limits": "There is no silicon channel, gate metal or fixed charge, and the layer was put at the interface by hand. The potentials have no explicit long-range electrostatics. PET-MAD's energies favour large dipoles more than r²SCAN's do, so it probably exaggerates differences between layers. The slab's free faces can set its gap.", "note": "This is one small glass. Its step scatters by about 0.8 V from glass to glass, so only the mean of many is a prediction. A state's shares are as the DFT code divides it among the atoms, and another division would give other shares.", "caution": "Some of these results are doubtful; see the notes after them.", "zero_of_the_shifts": "The blank only adds HfO₂ to HfO₂, which should shift nothing, yet its vacuum step lies 0.26 ± 0.05 V from that of the stack with no layer, for an unknown cause. So the zero of these shifts is unsure by about that much, and those from the blank were mostly more negative than the measured ones.", "threshold_shift_of_all_cells_V": {"mean": -0.404, "standard_error": 0.085, "cells": 128, "mean_from_the_stack_with_no_layer": -0.139}, "r2SCAN": {"vacuum_step_hafnia_less_silica_eV": -3.005, "slab_gap_eV": 2.428, "highest_filled_state_shares": {"Si": 0.04, "O": 0.95, "Hf": 0.0, "Mg": 0.02}, "lowest_empty_state_shares": {"Si": 0.0, "O": 0.39, "Hf": 0.61, "Mg": 0.0}, "threshold_shift_V": 1.525, "largest_force_left_eV_per_angstrom": 0.091, "dopants": {"Mg": {"effective_coordination_number": 4.1, "oxygen_bond_angstrom": 2.031, "share_of_its_oxygens_on_Si": 0.57, "share_of_its_oxygens_on_Hf": 0.5}}, "Si_O_Si_bridges": 41, "oxygens_on_one_Si": 14, "O_O_bonds": 0}, "structure_from_the_learned_potentials": {"cell_angstrom": [10.5, 10.5, 28.0], "elements": "Si O Si O O O O O O Si O O Si O O O Si O O O Si O O O Si O O O O O Si O Si Si Si Si Si Si O O O O O Si Si O O O Si O O Si O Si Si O O Si O Si O O O O Si O O O O O Si O O Hf O O O O O O O O Hf Hf O Hf O O Hf O O O O O O O O O Hf Hf Hf Hf Hf Hf Hf O Hf O O O O O Hf Hf Hf Hf O O O Hf O O O Hf O O O Hf O O O O O Hf Hf O O O O Hf O Hf O O Mg Mg O O O Mg Mg O O O Mg O O Mg Mg Mg", "tags": "0010100110000100011111110000010100001110001101101101011001100100011011102112212211121121212121122212121112211112112122112222112222121221121212211111111111111111", "positions_angstrom": [[4.132, 8.754, 6.02], [2.688, 8.373, 5.318], [0.266, 8.454, 12.709], [7.721, 10.191, 6.381], [7.685, 6.227, 12.416], [3.812, 10.216, 6.628], [1.936, 1.716, 6.139], [4.647, 1.992, 10.538], [1.881, 8.38, 12.308], [5.612, 3.394, 6.732], [0.353, 2.418, 8.228], [10.269, 0.332, 6.734], [8.254, 7.881, 8.556], [9.52, 2.77, 10.414], [8.756, 3.938, 7.991], [3.432, 5.638, 8.438], [9.342, 2.672, 8.822], [3.885, 10.031, 11.531], [2.341, 5.659, 12.182], [6.935, 3.504, 10.73], [3.408, 8.466, 11.654], [4.495, 4.47, 10.767], [7.529, 8.698, 12.249], [1.293, 6.168, 9.818], [0.407, 1.832, 6.69], [3.043, 1.366, 8.408], [9.001, 9.326, 8.538], [4.945, 4.82, 6.309], [0.233, 7.231, 5.64], [9.852, 7.96, 11.482], [9.237, 6.753, 6.078], [3.328, 7.813, 10.151], [8.638, 3.799, 6.364], [2.546, 6.866, 9.063], [3.883, 5.871, 6.883], [1.753, 7.31, 6.166], [1.088, 5.2, 11.083], [7.661, 10.334, 12.183], [6.406, 0.22, 11.236], [9.83, 2.774, 5.863], [2.514, 5.866, 5.988], [5.71, 3.415, 8.336], [10.012, 2.566, 12.944], [3.291, 4.252, 11.828], [7.04, 8.724, 6.162], [7.902, 3.121, 16.769], [10.366, 9.761, 13.467], [8.46, 1.379, 8.344], [5.537, 3.363, 10.022], [0.985, 1.09, 11.099], [4.424, 7.41, 6.908], [8.324, 7.408, 11.536], [5.634, 8.903, 5.358], [7.755, 3.853, 15.211], [10.111, 1.661, 11.624], [9.16, 6.843, 7.701], [8.917, 5.226, 5.65], [4.938, 0.776, 11.561], [7.89, 7.286, 9.987], [3.354, 1.25, 6.84], [6.888, 8.104, 7.684], [10.135, 5.146, 11.608], [7.098, 3.296, 6.067], [4.581, 2.198, 6.328], [8.854, 0.055, 7.494], [3.53, 3.612, 13.242], [7.343, 0.336, 13.705], [1.863, 7.658, 7.785], [6.599, 4.93, 15.554], [4.244, 7.637, 12.803], [6.332, 1.528, 14.093], [8.114, 7.74, 5.415], [9.223, 1.524, 22.627], [6.861, 1.261, 17.342], [8.061, 4.935, 18.965], [6.414, 1.522, 22.678], [9.224, 5.027, 22.625], [0.36, 8.598, 18.786], [1.484, 3.273, 20.866], [3.979, 8.523, 22.629], [8.25, 8.537, 18.936], [0.067, 5.042, 18.634], [3.948, 3.278, 18.56], [0.018, 10.271, 22.254], [0.325, 3.237, 16.814], [4.067, 6.593, 18.551], [3.974, 1.529, 22.623], [5.812, 9.932, 17.637], [7.851, 1.524, 21.155], [5.862, 7.176, 17.8], [4.015, 6.772, 20.669], [3.103, 3.062, 16.782], [9.23, 8.525, 22.628], [8.947, 0.491, 11.547], [1.478, 5.217, 15.015], [3.971, 5.027, 22.629], [6.413, 5.022, 22.679], [4.009, 3.28, 20.669], [6.872, 5.453, 17.442], [5.268, 6.773, 22.254], [7.132, 8.55, 16.86], [2.603, 5.025, 21.153], [9.533, 3.317, 18.444], [9.7, 6.888, 18.55], [1.782, 8.507, 17.159], [6.734, 3.274, 20.865], [0.021, 6.774, 22.25], [5.738, 1.556, 15.595], [5.239, 4.793, 18.361], [9.172, 4.503, 14.874], [8.384, 6.792, 16.912], [9.26, 3.272, 20.671], [2.218, 6.796, 14.081], [1.535, 1.577, 17.136], [7.851, 5.024, 21.154], [4.135, 10.439, 18.571], [9.263, 10.272, 20.67], [1.164, 5.024, 22.676], [8.254, 10.322, 16.908], [9.6, 10.235, 18.502], [1.164, 1.522, 22.682], [6.42, 8.525, 22.68], [6.737, 10.273, 20.862], [5.263, 3.274, 22.252], [0.263, 7.15, 13.743], [7.215, 2.911, 13.996], [6.739, 6.775, 20.868], [5.271, 10.272, 22.253], [1.487, 10.274, 20.866], [4.014, 10.27, 20.671], [3.186, 8.519, 18.912], [9.264, 6.775, 20.668], [2.788, 4.985, 19.006], [2.606, 8.525, 21.154], [2.6, 1.524, 21.155], [2.769, 1.558, 19.013], [0.405, 6.968, 16.86], [1.49, 6.775, 20.86], [2.975, 6.739, 16.955], [0.014, 3.272, 22.254], [0.098, 1.537, 18.68], [7.856, 8.524, 21.156], [1.17, 8.522, 22.677], [2.938, 10.377, 17.043], [1.956, 2.0, 9.752], [1.067, 10.304, 14.791], [6.617, 8.153, 15.105], [1.978, 3.768, 10.856], [5.009, 1.362, 13.132], [1.526, 5.095, 17.083], [8.437, 4.214, 11.743], [2.078, 8.527, 15.135], [5.297, 1.753, 18.51], [0.455, 10.246, 16.793], [6.227, 7.463, 13.356], [1.677, 1.649, 15.05], [8.078, 1.535, 18.969], [3.478, 2.484, 14.791], [9.911, 6.258, 15.284], [0.366, 3.337, 14.567]]}, "structure_after_r2SCAN": {"cell_angstrom": [10.5, 10.5, 28.0], "elements": "Si O Si O O O O O O Si O O Si O O O Si O O O Si O O O Si O O O O O Si O Si Si Si Si Si Si O O O O O Si Si O O O Si O O Si O Si Si O O Si O Si O O O O Si O O O O O Si O O Hf O O O O O O O O Hf Hf O Hf O O Hf O O O O O O O O O Hf Hf Hf Hf Hf Hf Hf O Hf O O O O O Hf Hf Hf Hf O O O Hf O O O Hf O O O Hf O O O O O Hf Hf O O O O Hf O Hf O O Mg Mg O O O Mg Mg O O O Mg O O Mg Mg Mg", "tags": "0010100110000100011111110000010100001110001101101101011001100100011011102112212211121121212121122212121112211112112122112222112222121221121212211111111111111111", "positions_angstrom": [[4.132, 8.754, 6.02], [2.688, 8.373, 5.318], [0.337, 8.435, 12.527], [7.721, 10.191, 6.381], [7.769, 6.189, 12.362], [3.812, 10.216, 6.628], [1.936, 1.716, 6.139], [4.703, 2.05, 10.45], [1.935, 8.449, 12.106], [5.612, 3.394, 6.732], [0.353, 2.418, 8.228], [10.269, 0.332, 6.734], [8.254, 7.881, 8.556], [9.582, 2.764, 10.408], [8.756, 3.938, 7.991], [3.432, 5.638, 8.438], [9.342, 2.672, 8.822], [3.935, 10.061, 11.41], [2.481, 5.719, 12.069], [7.025, 3.466, 10.681], [3.465, 8.507, 11.525], [4.643, 4.569, 10.664], [7.576, 8.677, 12.144], [1.29, 6.178, 9.821], [0.407, 1.832, 6.69], [3.043, 1.366, 8.408], [9.001, 9.326, 8.538], [4.945, 4.82, 6.309], [0.233, 7.231, 5.64], [9.895, 7.881, 11.344], [9.237, 6.753, 6.078], [3.417, 7.816, 10.059], [8.638, 3.799, 6.364], [2.546, 6.866, 9.063], [3.883, 5.871, 6.883], [1.753, 7.31, 6.166], [1.185, 5.182, 11.072], [7.712, 10.303, 12.006], [6.445, 0.187, 11.071], [9.83, 2.774, 5.863], [2.514, 5.866, 5.988], [5.71, 3.415, 8.336], [10.047, 2.385, 12.923], [3.45, 4.341, 11.716], [7.04, 8.724, 6.162], [8.065, 3.23, 16.398], [10.344, 9.715, 13.28], [8.46, 1.379, 8.344], [5.623, 3.396, 9.975], [1.051, 1.054, 11.05], [4.424, 7.41, 6.908], [8.364, 7.374, 11.462], [5.634, 8.903, 5.358], [7.909, 3.94, 14.842], [10.152, 1.58, 11.548], [9.16, 6.843, 7.701], [8.917, 5.226, 5.65], [4.994, 0.787, 11.388], [7.853, 7.231, 9.95], [3.354, 1.25, 6.84], [6.888, 8.104, 7.684], [10.283, 5.02, 11.7], [7.098, 3.296, 6.067], [4.581, 2.198, 6.328], [8.854, 0.055, 7.494], [3.783, 3.763, 13.131], [7.428, 0.398, 13.505], [1.863, 7.658, 7.785], [6.784, 5.057, 15.165], [4.272, 7.662, 12.698], [6.452, 1.633, 13.809], [8.114, 7.74, 5.415], [9.47, 1.62, 22.218], [7.082, 1.359, 16.977], [8.276, 5.028, 18.573], [6.661, 1.618, 22.269], [9.47, 5.122, 22.216], [0.582, 8.708, 18.421], [1.731, 3.369, 20.457], [4.226, 8.618, 22.22], [8.484, 8.629, 18.551], [0.277, 5.116, 18.256], [4.188, 3.372, 18.162], [0.265, 10.367, 21.845], [0.49, 3.281, 16.445], [4.289, 6.7, 18.093], [4.221, 1.625, 22.214], [6.04, 10.039, 17.267], [8.098, 1.62, 20.746], [6.139, 7.274, 17.533], [4.262, 6.868, 20.26], [3.277, 3.154, 16.439], [9.476, 8.621, 22.219], [8.995, 0.425, 11.333], [1.641, 5.232, 14.759], [4.218, 5.122, 22.22], [6.66, 5.118, 22.27], [4.256, 3.376, 20.26], [7.105, 5.559, 17.049], [5.515, 6.869, 21.845], [7.348, 8.65, 16.52], [2.849, 5.12, 20.744], [9.735, 3.392, 18.053], [9.947, 6.985, 18.166], [1.999, 8.647, 16.777], [6.981, 3.369, 20.456], [0.268, 6.869, 21.841], [5.883, 1.748, 15.318], [5.436, 4.889, 17.868], [9.335, 4.554, 14.526], [8.639, 6.893, 16.517], [9.507, 3.368, 20.262], [2.421, 6.873, 13.934], [1.744, 1.66, 16.776], [8.098, 5.12, 20.745], [4.362, 10.543, 18.174], [9.51, 10.368, 20.261], [1.411, 5.12, 22.267], [8.472, 10.426, 16.523], [9.826, 10.337, 18.108], [1.41, 1.618, 22.273], [6.667, 8.621, 22.271], [6.984, 10.368, 20.453], [5.51, 3.37, 21.843], [0.449, 7.165, 13.562], [7.336, 3.01, 13.628], [6.986, 6.87, 20.459], [5.518, 10.368, 21.844], [1.734, 10.37, 20.457], [4.26, 10.366, 20.262], [3.41, 8.605, 18.499], [9.51, 6.871, 20.259], [3.014, 5.102, 18.582], [2.853, 8.62, 20.746], [2.847, 1.62, 20.746], [2.996, 1.654, 18.628], [0.694, 7.039, 16.537], [1.737, 6.871, 20.451], [3.28, 6.879, 16.43], [0.261, 3.368, 21.846], [0.325, 1.626, 18.337], [8.102, 8.62, 20.747], [1.417, 8.618, 22.268], [3.175, 10.498, 16.654], [1.953, 2.038, 9.711], [1.169, 10.437, 14.383], [6.65, 8.171, 14.868], [2.115, 3.782, 10.821], [5.079, 1.396, 12.954], [1.758, 5.135, 16.753], [8.52, 4.154, 11.728], [2.222, 8.712, 14.794], [5.523, 1.846, 18.148], [0.662, 10.346, 16.44], [6.26, 7.362, 13.195], [1.89, 1.715, 14.715], [8.307, 1.642, 18.582], [3.72, 2.475, 14.508], [10.103, 6.258, 15.011], [0.553, 3.401, 14.272]]}, "notes_on_the_results": {"known_limit": "The melt's height was fixed by an assumed volume for each oxide, mostly near its crystal's, so the added thickness largely repeats that input, and says little about which volumes suit a glass. Also, the blank's own HfO₂ opens about two Si–O–Si bridges a cell, and leaves about four more oxygens on one Si, so a gain in bridges against the blank needn't mean that a layer makes any. "}, "run_times": ["melt and quench of 2 cells with the learned potential PET-MAD, 64 runs (160 atoms): 1,959 to 4,689 s each on 4 vCPUs (AMD EPYC, Intel Xeon).", "r²SCAN relaxation, 128 runs (160 atoms): 95 to 532 s each on 16 vCPUs (AMD EPYC, Intel Xeon).", "HSE06 single point, 4 runs (160 atoms): 400 to 609 s each on 16 vCPUs (AMD EPYC, Intel Xeon)."]}